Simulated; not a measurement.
{"formula": "CsCeSnSe3", "space_group": "P2_1/m", "property": "band gap", "method": {"name": "HSE06, without phonons or spin–orbit coupling", "program": "dft", "known_error": "We have no test on such magnets, and in our tests on 44 magnetic insulators of 3d metals HSE06 missed the measured gap by 0.7 eV on average."}, "notes": ["Spin–orbit coupling, which is left out, splits a partly filled f shell, and may change this gap markedly.", "The remaining notes are on the crystal's structure and ground state.", "r²SCAN leaves the 4f electron of trivalent Ce at the Fermi level, which can make an insulator a metal. A partly filled 4f shell has several states in r²SCAN, and a calculation can end in one that is up to 0.1 eV per atom above the lowest.", "r²SCAN+rVV10 can choose the wrong magnetic order, or give one to a crystal that really has none."], "caution": "The crystal's structure or ground state is in some doubt; see the notes after the results.", "structure": {"cell": {"a": 9.198, "b": 4.28, "c": 11.687, "beta": 108.77}, "sites": [["Cs", "2e", 0.2361, 0.25, 0.2738], ["Ce", "2e", 0.6436, 0.25, 0.1534], ["Sn", "2e", 0.1356, 0.25, 0.5605], ["Se", "2e", 0.1123, 0.25, 0.7792], ["Se", "2e", 0.5888, 0.25, 0.8923], ["Se", "2e", 0.6635, 0.25, 0.4166]], "relaxed_in": "r²SCAN+rVV10", "starting_structure": "a calculated one from the Alexandria database"}, "values": {"band_gap_eV": 1.58, "gap_type": "direct", "valence_top_at": "Γ", "conduction_bottom_at": "Γ", "least_direct_gap_eV": 1.58, "band_gap_with_spin_orbit_eV": null}, "ground_state": {"method": "r²SCAN+rVV10", "program": "dft", "energy_above_hull_meV_per_atom": 23, "band_gap_eV": 0.39, "band_gap_with_spin_orbit_eV": 0.34, "magnetic_order": "ferromagnetic", "kind_of_order_is_decided_in_this_method": false}, "notes_on_the_results": {"notes": ["Both edges belong to the minority spin.", "HSE06 with spin–orbit coupling isn't set up here for magnets. The change that the coupling makes in r²SCAN+rVV10 would leave a gap of 1.53 eV, but what it does to this partly filled shell there needn't hold in HSE06.", "The remaining notes are on the crystal's structure and ground state.", "The magnetic order is undecided, since the lowest states are too close to rank with confidence."]}, "run_times": {"this_property": ["HSE06 single point with band energies (12 atoms, 18 k-points, bands at 7 k-points, spin-polarised): 15 min on 16 vCPUs (Intel Xeon)."]}}